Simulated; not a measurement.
{"property": "capture of carriers at a defect's level", "host": "wurtzite AlN", "formula": "AlN", "space_group": "P6_3mc", "defect": "Ti on a site of Al next to Y on a site of Al", "symbol": "Ti_Al–Y_Al", "level": "(0/-1)", "series": ["Capture at the levels of Ti_Al–Y_Al in wurtzite AlN", "Capture at the (0/-1) level of Ti_Al in wurtzite AlN, alone and with a neighbouring defect", "Capture at the (0/-1) level of Y_Al in wurtzite AlN, alone and with a neighbouring defect"], "method": "Every value is calculated by DFT, and not measured, in our plane-wave PAW DFT code. Each is under its method's name: the screened hybrid HSE06; DD-r²SCAN, which is r²SCAN with a share of 1/ε∞ = 0.236 of unscreened exact exchange; the middle-range hybrid HISS; or plain r²SCAN, whose gap is too narrow. The cell has 160 sites, on r²SCAN's lattice, with one mean-value k-point and smooth cutoffs centred on 480 eV (HSE06 and HISS) and 510 eV (DD-r²SCAN and r²SCAN). Each charge's start came from a search of many sites, shapes and spins in r²SCAN and HSE06, on an earlier build. HSE06 relaxed those starts. To find two states that a downhill path joins, one charge's structure is then given the other charge and relaxed. Each method relaxed both states at those spins, and followed each along the line through the minima, with closed shells kept unpolarised. Lower electronic states were searched for at both minima's structures, and not at the other points. The points take a looser SCF tolerance than the default, which moved a test's energy by under 0.2 meV. Where the carrier leaves its orbital on the defect, the difference of the two curves is extended as a straight line. Levels have Kumagai and Oba's correction (Phys. Rev. B 89, 195205), and count from that method's own band edges. The ions beyond the cell are added, as a second vibration that a point charge displaces, to the relaxation energies, Huang–Rhys factors, light, barriers and cross-sections. Cross-sections follow Alkauskas, Yan and Van de Walle (Phys. Rev. B 90, 075202), on each method's anharmonic curves. All take HSE06's electron–phonon coupling with the bands within 26 meV of the edge, uncorrected for the cell's charge, and a point charge's Sommerfeld factor at HSE06's harmonic mean mass. That analysis is by our own code. There is no spin–orbit coupling, dispersion term, vibrational entropy or narrowing of the gap by vibrations.", "lab_check": {"result": "This kind missed most of the marks that were set before it was compared with measurements. Only its levels passed. The figures are HSE06's, mostly for Si, Ge and GaN, and no gate oxide or silicon nitride was checked.", "levels": "Passed in HSE06 and DD-r²SCAN, and missed in the other two. 55 of 57 were found, and missed by 0.13 eV on average (10% of the gap), and by up to 0.67. DD-r²SCAN's missed by 0.13, HISS's by 0.18 and r²SCAN's by 0.28. Differences within a host missed by 0.14 eV, which is 90% of their mean size, though those over 0.2 eV had the right sign in 93% of pairs. The only three in oxides (Ga₂O₃ and ZnO) were all about 0.4 eV too shallow (34 to 71% of their depth). HSE06's gaps of GaN and AlN are 8% too narrow, and the other hybrids' 5 to 16% too wide. Oxides' gaps may be further off.", "relaxation_energies": "Missed. 20 were too large by 0.17 eV on average (53% of the measured mean), as an offset and not a factor, and the other hybrids' were larger still. In GaN about 0.07 eV of that comes from how the measured ones are defined. Changes within a host were good to 28%, and those over 0.1 eV had the right sign in 96% of pairs. Ten phonon energies were 37% too low, largely as they leave out the ions beyond the cell.", "light": "Missed. All 16 energies were too low, by 0.45 eV on average (17%; DD-r²SCAN's missed by 12% and HISS's by 11%) and by up to 1.3 in ZnO, though changes over 0.2 eV within a host all had the right sign. Ten widths in GaN were within 11% on average, but their order was unreliable.", "cross_sections": "Missed badly. 30 of 44 got a value. The 16 that release under three times their relaxation energy were off by a median factor of 10, and by up to 10⁵. The other 14 were off by a median factor of about 6,000, and by up to 10¹⁰ or more, nearly all too low, as were all 7 at attractive centres.", "barriers": "Missed. The cross-sections' own had a value for only 11, which missed by 0.02 eV on average, or as much as their size. Of the 16 classical barriers on the curves, 8 were under 0.1 eV, and the rest were 0.12 to 2.3 eV. So a high barrier or a small cross-section here doesn't show that the real capture is slow."}, "known_error": "A random sample, of 69 levels of 25 defects, was repeated in HSE06 in a cell about twice as large, at one k-point. In gaps over 2 eV the levels moved by 0.3% of the gap on average, the relaxation energies by 1.5% of their mean and the barriers by 5% of theirs. In narrower gaps those were 1.3%, 7% and 27%, the last mostly in a few cases. Cross-sections typically moved under twofold, but at worst by over 10⁵ (in Ge). By the later, fuller set of those repeats, about one in nine distances between the minima, and one in seven Huang–Rhys factors, moved by 10% or more. Searching 26 crossings in all coordinates changed their barriers by about 20% of their mean, and lowered 5 by over 0.1 eV. In a small cell, VASP's HSE06 repeated 172 sums of the two relaxation energies to 0.3% of their mean in the wider gaps, and to 0.5% in the narrower. In one more it ended in another electronic state, and was 55% higher. A barrier that rests on an extended curve is rough. Searching 61 defects again, with three times the random moves, found a lower state at 7 of their 183 stable charges (4%).", "definitions": "Q is the mass-weighted distance along the straight line from the higher charge's minimum (x = 0) to the lower's (x = 1). A charge's relaxation energy is its energy at the other's structure above its own minimum. Its phonon energy is from the cell's curvature along Q about that minimum, and its Huang–Rhys factor counts the phonons in its relaxation. A barrier on the curves is the least classical energy at which the two states meet, with the carrier at its band's edge. Tunnelling or a crossing off the line can make a real activation energy far lower, and a repulsive centre's field adds to it. Marcus's is (released − λ)²/4λ, for the mean relaxation energy λ, where the two are within twofold. A capture is inverted if it releases more than the final charge's relaxation energy. Light's energies are vertical ones, between the level and that band's edge. They're given where they lie in the gap and both charges keep the carrier on the defect, and don't show that it glows. A width is at half height, for a Gaussian. It takes one vibration along the line for all those in the cell, and so is narrower than they would give wherever soft and stiff ones both take part. A cross-section is for direct capture by many phonons alone, into one final structure, and is the coefficient over √(3kT/m), with the density-of-states mass. It leaves out capture through excited or hydrogen-like states, other vibrations, Auger capture and light, so a real one can be far larger. The carrier is taken to be in its band, though many oxides trap holes by themselves. A host's atom between the sites, with an empty site beside it, has sometimes just swung aside by about 1 Å, with its bonds whole. A small v is a vacancy.", "band_gap_eV": {"HSE06": 5.59, "DD-r²SCAN": 6.65, "HISS": 6.62, "r²SCAN": 4.91}, "level_above_valence_band_eV": {"HSE06": 4.85, "DD-r²SCAN": 5.3, "HISS": 5.27, "r²SCAN": 4.3}, "distance_between_the_minima_u½Å": {"HSE06": 1.52, "DD-r²SCAN": 1.36, "HISS": 1.36, "r²SCAN": 1.52}, "longest_move_of_an_atom_Å": {"HSE06": 0.12, "DD-r²SCAN": 0.12, "HISS": 0.12, "r²SCAN": 0.12}, "part_of_each_relaxation_energy_from_ions_beyond_the_cell_eV": 0.2, "states": [{"charge": 0, "net_spin_μB": 1, "structure_in_HSE06": "One Y lies on a 4-fold site of Al, with 5 N at 2.16 to 2.90 Å. One Ti lies on a 4-fold site of Al, with 4 N at 1.96 to 2.05 Å. Those two atoms are 3.14 Å apart.", "relaxation_energy_eV": {"HSE06": 0.79, "DD-r²SCAN": 0.85, "HISS": 0.89, "r²SCAN": 0.73}, "phonon_energy_meV": {"HSE06": 48, "DD-r²SCAN": 56, "HISS": 58, "r²SCAN": 45}, "Huang_Rhys_factor": {"HSE06": 14.0, "DD-r²SCAN": 13.0, "HISS": 14.0, "r²SCAN": 14.0}}, {"charge": -1, "net_spin_μB": 2, "structure_in_HSE06": "One Y lies on a 4-fold site of Al, with 5 N at 2.12 to 2.80 Å. One Ti lies on a 4-fold site of Al, with 5 N at 2.04 to 2.69 Å. Those two atoms are 3.11 Å apart.", "relaxation_energy_eV": {"HSE06": 0.74, "DD-r²SCAN": 0.8, "HISS": 0.84, "r²SCAN": 0.68}, "phonon_energy_meV": {"HSE06": 44, "DD-r²SCAN": 51, "HISS": 53, "r²SCAN": 42}, "Huang_Rhys_factor": {"HSE06": 14.0, "DD-r²SCAN": 13.0, "HISS": 14.0, "r²SCAN": 13.0}}], "electron_capture": {"reaction": "Ti_Al–Y_Al(0) + e⁻ → Ti_Al–Y_Al(-1)", "centre": "neutral", "energy_released_eV": {"HSE06": 0.74, "DD-r²SCAN": 1.35, "HISS": 1.35, "r²SCAN": 0.61}, "barrier_on_the_curves_eV": {"HSE06": 0.0, "HISS": 0.09, "r²SCAN": 0.0}, "Marcus's_barrier_eV": {"HSE06": 0.0, "DD-r²SCAN": 0.08, "HISS": 0.07, "r²SCAN": 0.0}, "emitted_light_eV": {"DD-r²SCAN": 0.55, "HISS": 0.51}, "absorbed_light_that_frees_the_carrier_eV": {"HSE06": 1.54, "DD-r²SCAN": 2.19, "HISS": 2.24, "r²SCAN": 1.34}, "doubts_on_the_cross_section": "The coupling along the line is very weak, as it is where symmetry forbids it, so other vibrations, or a band just past the edge, may carry the capture.", "direct_multiphonon_cross_section_at_300_K_cm²": {"HSE06": 5e-18, "DD-r²SCAN": 5.4e-19, "HISS": 7.5e-19, "r²SCAN": 4.8e-18}, "its_range_among_the_hybrids_in_decades": 1.0, "in_HSE06": {"coupling_eV_per_u½Å": 0.0013, "coupling_taken_at": "Ti_Al–Y_Al(-1)", "Sommerfeld_factor_at_300_K": 1.0, "coefficient_at_300_K_cm³_per_s": 1.1e-10, "cross_section_cm²": {"150 K": 7.5e-18, "450 K": 3.7e-18}, "its_activation_energy_near_300_K_eV": -0.02}}, "hole_capture": {"reaction": "Ti_Al–Y_Al(-1) + h⁺ → Ti_Al–Y_Al(0)", "centre": "attractive", "energy_released_eV": {"HSE06": 4.85, "DD-r²SCAN": 5.3, "HISS": 5.27, "r²SCAN": 4.3}, "barrier_rests_on_an_extended_curve_in": "HSE06, DD-r²SCAN, HISS and r²SCAN", "barrier_on_the_curves_eV": {"HSE06": "over 2.5", "DD-r²SCAN": "over 2.5", "HISS": "over 2.5", "r²SCAN": "over 2.5"}, "Marcus's_barrier_eV": {"HSE06": "over 2.5", "DD-r²SCAN": "over 2.5", "HISS": "over 2.5", "r²SCAN": "over 2.5"}, "emitted_light_eV": {"HSE06": 4.06, "DD-r²SCAN": 4.45, "HISS": 4.38, "r²SCAN": 3.56}, "its_width_at_0_K_eV": {"HSE06": 0.53, "DD-r²SCAN": 0.56, "HISS": 0.58, "r²SCAN": 0.5}, "absorbed_light_that_frees_the_carrier_eV": {"HSE06": 5.59, "DD-r²SCAN": 6.1, "HISS": 6.11}, "doubts_on_the_cross_section": "In HSE06 the capture releases over three times its relaxation energy, where one vibration gives far too little, and other routes usually take over. An attractive centre often captures much faster through its hydrogen-like states.", "direct_multiphonon_cross_section_at_300_K_cm²": {"HSE06": "under 1e-24", "DD-r²SCAN": "under 1e-24", "HISS": "under 1e-24", "r²SCAN": "under 1e-24"}, "in_HSE06": {"coupling_eV_per_u½Å": 0.0008, "coupling_taken_at": "Ti_Al–Y_Al(0)", "Sommerfeld_factor_at_300_K": 16.0}}, "agreement_between_methods": {"the_level_lies": {"in the gap's upper half": "HSE06, DD-r²SCAN, HISS and r²SCAN"}, "the_lower_barrier_on_the_curves_is": {"the electron's": "HSE06, DD-r²SCAN, HISS and r²SCAN"}, "the_electron's_capture_is": {"inverted": "HSE06, DD-r²SCAN and HISS", "not inverted": "r²SCAN"}, "the_hole's_capture_is": {"inverted": "HSE06, DD-r²SCAN, HISS and r²SCAN"}, "range_of_λ_among_the_hybrids_as_percent_of_its_mean": 12}, "atoms_in_HSE06": {"orbital_that_takes_the_carrier": "By Löwdin's projections at x = 0.5 and one k-point, which can make like atoms differ, it has 81% on Ti1 (mostly d), and 1% on the half of the atoms that is furthest from the defect.", "bonds_and_near_distances_that_change_most_Å_from_0_to_-1": ["N3–Ti1 2.015 → 2.179", "N8–Ti1 2.810 → 2.686", "N4–Y1 2.899 → 2.803", "N2–Ti1 1.961 → 2.050", "N1–Ti1 1.957 → 2.044", "N7–Y1 2.218 → 2.263"], "columns": "atom | place at x = 0, in Å from the defect's middle | move to x = 1, in Å | moments at x = 0 and 1, in μB | Bader charges likewise", "nearest_atoms": ["Y1 | -0.80 -0.47 1.26 | 0.01 0.00 -0.09 | 0.03 0.07 | 1.99 1.96", "Ti1 | 0.80 0.47 -1.26 | -0.06 -0.03 -0.10 | 0.78 1.42 | 1.83 1.50", "N1 | 2.40 -0.57 -1.72 | 0.07 -0.03 -0.01 | 0.01 0.04 | -2.30 -2.39", "N2 | 0.71 2.38 -1.72 | 0.02 0.08 -0.01 | 0.01 0.04 | -2.30 -2.39", "N3 | 1.00 0.58 0.74 | 0.00 0.00 0.05 | 0.03 0.04 | -2.18 -2.25", "N4 | -0.94 -0.55 -1.63 | -0.10 -0.06 0.02 | 0.03 0.04 | -2.34 -2.40", "N5 | -2.62 0.56 0.72 | -0.03 0.02 0.01 | 0.00 0.01 | -2.35 -2.37", "N6 | -0.83 -2.56 0.72 | 0.00 -0.04 0.01 | 0.00 0.01 | -2.36 -2.37", "N7 | -0.83 -0.48 3.48 | 0.00 0.00 -0.04 | 0.00 0.00 | -2.37 -2.38", "N8 | 0.72 0.42 -4.07 | 0.00 0.00 0.02 | 0.00 0.02 | -2.48 -2.49"]}, "curves_in_HSE06": {"columns": "x | Q in u½Å | the cell's energy in eV above its own minimum, of Ti_Al–Y_Al(0) | of Ti_Al–Y_Al(-1). Brackets mark a point that the curve leaves out, as one charge's electrons are changing their state there or before it, and a dash one that wasn't obtained.", "points": ["-1.91 | -2.92 | 2.597 | –", "-1.42 | -2.17 | 1.408 | –", "-0.95 | -1.45 | 0.611 | (1.967)", "-0.47 | -0.72 | 0.148 | 1.161", "0.00 | 0.00 | 0.000 | 0.540", "0.25 | 0.38 | 0.039 | 0.303", "0.50 | 0.76 | 0.154 | 0.135", "0.75 | 1.14 | 0.340 | 0.034", "1.00 | 1.52 | 0.595 | 0.000", "1.51 | 2.30 | 1.314 | 0.137", "2.07 | 3.16 | 2.380 | 0.594", "2.65 | 4.05 | (3.748) | 1.393", "3.28 | 5.00 | – | 2.592"]}, "host_crystal": {"primitive_cell_Å": ["3.1071 0.0000 0.0000", "-1.5536 2.6908 0.0000", "0.0000 0.0000 4.9789"], "supercell_matrix": [[-4, 0, 0], [1, -2, 2], [2, 5, 0]], "nearest_image_Å": 12.4, "means_over_directions_in_r²SCAN": {"optical_permittivity": 4.24, "static_permittivity": 8.23, "mean_longitudinal_optical_phonon_meV": 113}, "masses_of_one_band_and_valley_in_HSE06": {"electron": {"density_of_states": 0.3, "harmonic_mean": 0.3}, "hole": {"density_of_states": 1.6, "harmonic_mean": 0.64}}}, "run_times": ["HSE06 relaxation and search for lower electronic states in our DFT code, 3 runs (160 atoms): 24 to 32 s each on one H100.", "HSE06 in our DFT code: both charges' relaxations, the points of both curves, and the searches for lower electronic states (160 atoms): 222 s on one H100.", "HSE06 relaxation of the perfect supercell, and band edges in the primitive cell, in our DFT code (160 atoms): 16 s on one H200.", "HSE06 electron–phonon couplings with the band edges in our DFT code (160 atoms): 122 s on one H100.", "DD-r²SCAN in our DFT code: both charges' relaxations, the points of both curves, and the searches for lower electronic states (160 atoms): 256 s on one H100.", "DD-r²SCAN relaxation of the perfect supercell, and band edges in the primitive cell, in our DFT code (160 atoms): 17 s on one H200.", "HISS in our DFT code: both charges' relaxations, the points of both curves, and the searches for lower electronic states (160 atoms): 375 s on one H100.", "HISS relaxation of the perfect supercell, and band edges in the primitive cell, in our DFT code (160 atoms): 34 s on one H200.", "r²SCAN in our DFT code: both charges' relaxations, the points of both curves, and the searches for lower electronic states (160 atoms): 871 s on 32 vCPUs (AMD EPYC 9755).", "r²SCAN relaxation of the perfect supercell, and band edges in the primitive cell, in our DFT code (160 atoms): 12 s on one H200."]}